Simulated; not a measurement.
{"formula": "Co3Sn5Ge", "space_group": "C2/m", "property": "Bader charges", "method": {"name": "r²SCAN, with Bader's analysis of the density", "program": "our DFT code", "known_error": "In our tests on over 100 crystals, our DFT code's and VASP's mean charges of an element differed by 0.01 e in the median, and by about 0.3 e at most, in perchlorates, where our DFT code's match a calculation with all the electrons."}, "notes": ["Sites are numbered by element in the order of the structure's list, and are given only where an element's atoms differ by 0.05 e or more.", "A Bader charge is not an oxidation state: in a salt it's usually smaller, and in an alloy it also counts how the atoms share the space.", "Our own script averages the atoms' charges, and gives any maximum of the density on a bond between two like atoms of a non-metal or metalloid to those atoms.", "Electrons between the atoms, as in an electride, count as an atom's unless the density has a maximum there.", "The values leave out spin–orbit coupling.", "The remaining notes are on the crystal's structure and ground state.", "r²SCAN puts the magnetic metals Cr, Fe and Co too low in energy beside many of their compounds, so one that has been made can seem unstable, most of all where that element is among its competing phases. r²SCAN puts grey tin, the reference for Sn, about 0.1 eV per atom too far below white tin, the metal (against the real difference in Mehl et al., arXiv:2010.07168). So a metal's formation energy can be about 0.1 eV too high for each Sn atom, as our fit to measured intermetallics also finds, with a wide scatter. That changes its energy above the hull only where elemental Sn is a competing phase.", "r²SCAN can give a metal moments that are too large, or that the real one lacks, and can choose the wrong order."], "structure": {"cell": {"a": 10.832, "b": 8.729, "c": 9.088, "beta": 120.25}, "sites": [["Co", "2a", 0, 0, 0], ["Co", "2c", 0, 0, 0.5], ["Co", "4i", 0.3016, 0, 0.3151], ["Co", "4i", 0.3372, 0, 0.8264], ["Sn", "4g", 0, 0.2841, 0], ["Sn", "4i", 0.2337, 0, 0.0115], ["Sn", "4i", 0.4413, 0, 0.6358], ["Sn", "8j", 0.1732, 0.2178, 0.6601], ["Ge", "4i", 0.0853, 0, 0.3042]], "relaxed_in": "r²SCAN", "starting_structure": "a calculated one from the Alexandria database"}, "values": {"mean_charges_e": {"Co": -0.49, "Sn": 0.29, "Ge": 0.0}, "charges_of_unlike_sites_e": {"Co1": -0.41, "Co2": -0.36, "Co3": -0.55, "Co4": -0.53}, "mean_basin_volumes_Å3": {"Co": 14.6, "Sn": 24.2, "Ge": 21.1}}, "ground_state": {"method": "r²SCAN", "program": "our DFT code", "energy_above_hull_meV_per_atom": 110, "magnetic_order": "ferromagnetic"}, "run_times": {"this_property": ["Our DFT code, r²SCAN single point with Bader charges (18 atoms, 384 k-points, spin-polarised): 4.4 min on 16 vCPUs (AMD EPYC)."]}}